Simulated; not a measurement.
{"title": "GeH₄(g) → GeH₃* + H*, at the two atoms of one dimer (bare In and bare P) on InP(001)-2×4 with mixed dimers", "sort": "dissociative adsorption", "process": "epitaxy on InP from the vapour, or its doping, pretreatment or contamination", "equation": "GeH₄(g) → GeH₃* + H*", "surface": "InP(001)-2×4 with mixed dimers: one In–P dimer on a whole layer of paired In atoms. It is clean. The site is the two atoms of one dimer (In and P), which are bare. In the equation, * marks a group on the surface.", "molecules": ["germane"], "series": [{"series": "dissociative adsorption, as the reaction changes (crystal: InP; face: (001)-2×4 with mixed dimers; cover of the other sites: none; at the two atoms of one dimer (bare In and bare P))", "what_changes": "the reaction", "here": "GeH₄(g) → GeH₃* + H*"}, {"series": "dissociative adsorption, as the face changes (reaction: GeH₄(g) → GeH₃* + H*; crystal: InP; cover of the other sites: none)", "what_changes": "the face", "here": "(001)-2×4 with mixed dimers, at the two atoms of one dimer (bare In and bare P)"}], "method": {"slab": "The slab has 7 atomic layers, and was built at the bulk's r²SCAN+rVV10 lattice constants. Its lowest two layers are held, as is the underside's ending of H on three dangling bonds in four. The top's reconstruction and cover were chosen, and weren't tested against others. For this record DFT relaxed all but the 56 held atoms of the slab's 124 (In₅₀P₅₀H₂₄), in a periodic cell of 16.65 by 16.65 Å at 90° (2.77 nm²) that is 27.5 Å high. Any DFT that went into making the slab beforehand, as for its lattice constants, was done in our DFT code, another plane-wave PAW code.", "dft": "Plane-wave PAW DFT in VASP 6.6.1, with a cutoff of 500 eV, the single k-point (0.25, 0.25), Gaussian smearing of 0.02 eV and a dipole correction. Each gas is one molecule in a box, at the same cutoff. The PAW datasets are VASP's Ge_d, H_GW, In_d and P_h, whose projectors are applied in real space on slabs. Structures were converged on r²SCAN+rVV10's own forces, to 0.03 eV/Å unless a doubt says otherwise, by our optimiser, in which a learned potential only chooses the next point. Each energy is then a single point from a fresh start, with its total moment held at a whole number. Where a closed shell on a slab had orbitals that polarise easily, or a narrow gap, a start with opposed moments was tried too, and a triplet if that won, if the gap was narrow or, in r²SCAN+rVV10, if one atom had filled and empty levels close together. A molecule with a small gap was tried at other total moments. Other methods began from r²SCAN+rVV10's moments, and on a slab kept an open shell's total. The lowest state is given, and that search can miss a lower one. The values in HSE06-D3(BJ), rev-vdW-DF2 and RPBE are such single points on r²SCAN+rVV10's structures, and not those methods' own minima or saddles. RPBE has no dispersion term, so can put a state that dispersion binds, as it does a large adsorbed molecule, far too high. Short launches in RPBE start each run, seed its spins, and print the charges of r²SCAN+rVV10's orbitals, which they then hold still. Their energies and forces, of which VASP can warn, aren't used.", "search": "Paths were searched with the potential PET-MAD (PET-MAD-S 1.6, learned from r²SCAN without spin), with D3(BJ) added. From 2 choices of reacting atoms it relaxed 112 poses with the bonds half made, tried to climb from 16 of them to saddles, and drove the bonds from 10 other starts, and found 11 paths, repeats included. The choices were of these sorts: GeH₃ goes to the In atom and H to the P atom; GeH₃ goes to the P atom and H to the In atom. 3 of the lowest paths were then tried in DFT. The record gives one that runs downhill from the gas if there is one, and otherwise the lowest, preferring those without side reactions. Each saddle has a negative curvature in DFT, and was followed down on both sides. A lower path, or another reaction altogether, may exist. Any barrier between the gas and the path's start wasn't searched for in DFT.", "zero_point_terms": "They are harmonic, from the vibrations of 11 atoms at and around the reacting bonds, with all the others held. Each is for r²SCAN+rVV10's own states, and needn't suit a method whose value is between others. DFT's are from central differences of 0.03 Å, which soften the turning of an X–H, so that a free H₂'s or HF's reads up to about 200i cm⁻¹. "}, "known_errors": ["This sort of step missed our check against measurements. Against 3 measured activation energies of hydrides' and HCl's sticking on Si(001) and Ge(001), with zero-point terms added and the lowest of our mechanisms for each, r²SCAN+rVV10 was off by 0.33 eV on average (98% of their mean size), and too low in each. On the same structures the error was 0.26 eV (77%) in HSE06-D3(BJ), 0.21 eV (62%) in rev-vdW-DF2, 0.19 eV (57%) in RPBE. An apparent activation energy of sticking is only a rough measure of the saddle's energy from the gas. These checks, and any counts of repeated searches, are from calculations in our DFT code, another code. On our DFT code's structures for 81 cases, VASP's barriers and energies differed from that code's by a mean 0.016 eV in r²SCAN+rVV10 (1.4% of their mean size), by 0.009 eV or less in HSE06-D3(BJ) and RPBE (under 1%), and by 0.031 eV in rev-vdW-DF2 (3%). In the 38 quickest of 64 cases that were repeated whole, r²SCAN+rVV10's values differed by a median 0.013 eV (1%). But three of those searches ended with another path or site, and had values up to fourfold, or 1.5 eV, apart.", "In 94 random steps of this kind, a second search with two to four times the tries found a path more than 0.1 eV lower, or one with no barrier, in 6, where barriers averaged 1.0 eV. Six slower ones hadn't ended, and neither search can find a mechanism that wasn't among its routes.", "In our DFT code, a finer k-mesh moved barriers and reaction energies by under 0.01 eV on average (under 1%), and by 0.17 eV at most.", "Energies are electronic ones, extrapolated to no smearing, with no zero-point, thermal or entropy terms and no spin–orbit coupling. They hold for this slab and coverage, and the slab's size wasn't varied for this case."], "reacting_bonds": {"site_and_mechanism": "GeH₃ goes to the In atom and H to the P atom", "bonds_to_form": ["Ge125–In2", "H126–P3"], "bonds_to_break": ["Ge125–H126"]}, "outcome": "One saddle was found on the path.", "values": [{"quantity": "barrier", "definition": "The energy of the saddle less that of the adsorbed complex. The path itself starts 0.10 eV above the latter, and no barrier between those two was calculated.", "eV": {"r²SCAN+rVV10": 0.97, "HSE06-D3(BJ)": 1.06, "rev-vdW-DF2": 0.97, "RPBE": 0.84}, "agreement": "The slab's 3 methods with dispersion span 0.09 eV, or 9% of r²SCAN+rVV10's value.", "zero_point_term_to_add_eV": {"r²SCAN+rVV10": -0.1}}, {"quantity": "saddle's energy from the gas", "definition": "The energy of the saddle less that of the reactants apart. It's negative where the saddle lies below the gas's level.", "eV": {"r²SCAN+rVV10": 0.64, "HSE06-D3(BJ)": 0.64, "rev-vdW-DF2": 0.68, "RPBE": 0.96}, "agreement": "The slab's 3 methods with dispersion agree on the sign, and span 0.04 eV, or 6% of r²SCAN+rVV10's value. RPBE, without dispersion, has the same sign as r²SCAN+rVV10.", "zero_point_term_to_add_eV": {"r²SCAN+rVV10": -0.09}}, {"quantity": "reverse barrier", "definition": "The energy of the saddle less that of the path's end.", "eV": {"r²SCAN+rVV10": 1.54, "HSE06-D3(BJ)": 1.62, "rev-vdW-DF2": 1.44, "RPBE": 1.5}, "agreement": "The slab's 3 methods with dispersion span 0.18 eV, or 12% of r²SCAN+rVV10's value.", "zero_point_term_to_add_eV": {"r²SCAN+rVV10": -0.11}}, {"quantity": "largest rise", "definition": "Each method's own largest rise from one state to a later one, between the reactants and the products, among the states that it calculated. In r²SCAN+rVV10 it's from the adsorbed complex to the saddle.", "eV": {"r²SCAN+rVV10": 0.97, "HSE06-D3(BJ)": 1.06, "rev-vdW-DF2": 0.97, "RPBE": 0.96}, "agreement": "The slab's 3 methods with dispersion span 0.09 eV, or 9% of r²SCAN+rVV10's value.", "zero_point_term_to_add_eV": {"r²SCAN+rVV10": -0.1}}, {"quantity": "adsorption energy", "definition": "The energy of the adsorbed complex less that of the reactants apart. It's negative where the gas binds, before it reacts. Only places near the reacting sites were searched.", "eV": {"r²SCAN+rVV10": -0.33, "HSE06-D3(BJ)": -0.42, "rev-vdW-DF2": -0.29, "RPBE": 0.11}, "agreement": "The slab's 3 methods with dispersion agree on the sign, and span 0.13 eV, or 39% of r²SCAN+rVV10's value. RPBE, without dispersion, has the opposite sign to r²SCAN+rVV10.", "zero_point_term_to_add_eV": {"r²SCAN+rVV10": 0.01}}, {"quantity": "reaction energy", "definition": "The energy of the path's end less that of the reactants apart. It's negative where the step releases energy. The product is the minimum in which this path ends, and may not be the lowest.", "eV": {"r²SCAN+rVV10": -0.89, "HSE06-D3(BJ)": -0.97, "rev-vdW-DF2": -0.76, "RPBE": -0.54}, "agreement": "The slab's 3 methods with dispersion agree on the sign, and span 0.21 eV, or 24% of r²SCAN+rVV10's value. RPBE, without dispersion, has the same sign as r²SCAN+rVV10.", "zero_point_term_to_add_eV": {"r²SCAN+rVV10": 0.02}}], "rate_constants": {"about": "log₁₀ of rates in s⁻¹ over one saddle at one site, by harmonic transition-state theory. Each takes its method's energies, and r²SCAN+rVV10's quantum vibrations of the atoms that the zero-point terms cover, with those under 50 cm⁻¹ raised to that. The spread is that of the methods with dispersion. It isn't the whole error, since tunnelling, other paths, anharmonic motion and the other atoms' entropy are left out. None is given where a barrier is too low for the theory, or from a molecule that the method binds by under 3kT. They haven't been checked against measurements, and aren't rates of growth or etching.", "tables": [{"of": "From the gas over the saddle. It's for a free site and an ideal gas at 1 Torr, and holds while adsorbed molecules mostly desorb again. None is given where they would mostly fill the site.", "rates": [{"celsius": 400, "log10_per_second": {"r²SCAN+rVV10": -0.7, "HSE06-D3(BJ)": -0.7, "rev-vdW-DF2": -0.9, "RPBE": -3.0}, "spread_in_decades": 0.2}, {"celsius": 550, "log10_per_second": {"r²SCAN+rVV10": 0.3, "HSE06-D3(BJ)": 0.3, "rev-vdW-DF2": 0.0, "RPBE": -1.6}, "spread_in_decades": 0.3}, {"celsius": 700, "log10_per_second": {"r²SCAN+rVV10": 1.0, "HSE06-D3(BJ)": 1.0, "rev-vdW-DF2": 0.8, "RPBE": -0.7}, "spread_in_decades": 0.2}]}, {"of": "From the adsorbed complex over the saddle. The molecule can desorb instead, so this doesn't rank gases by how readily they react.", "rates": [{"celsius": 400, "log10_per_second": {"r²SCAN+rVV10": 5.8, "HSE06-D3(BJ)": 5.2, "rev-vdW-DF2": 5.9, "RPBE": null}, "spread_in_decades": 0.7}, {"celsius": 550, "log10_per_second": {"r²SCAN+rVV10": 7.0, "HSE06-D3(BJ)": 6.5, "rev-vdW-DF2": 7.1, "RPBE": null}, "spread_in_decades": 0.6}, {"celsius": 700, "log10_per_second": {"r²SCAN+rVV10": 7.9, "HSE06-D3(BJ)": 7.5, "rev-vdW-DF2": 7.9, "RPBE": null}, "spread_in_decades": 0.4}]}, {"of": "Backwards from the path's end over the saddle.", "rates": [{"celsius": 400, "log10_per_second": {"r²SCAN+rVV10": 2.4, "HSE06-D3(BJ)": 1.8, "rev-vdW-DF2": 3.1, "RPBE": 2.6}, "spread_in_decades": 1.3}, {"celsius": 550, "log10_per_second": {"r²SCAN+rVV10": 4.4, "HSE06-D3(BJ)": 3.9, "rev-vdW-DF2": 5.0, "RPBE": 4.6}, "spread_in_decades": 1.1}, {"celsius": 700, "log10_per_second": {"r²SCAN+rVV10": 5.8, "HSE06-D3(BJ)": 5.4, "rev-vdW-DF2": 6.3, "RPBE": 5.9}, "spread_in_decades": 0.9}]}]}, "notes": ["HSE06-D3(BJ)'s exact exchange is on VASP's coarser grid (PRECFOCK = Fast). "], "states": {"about": "All of these are r²SCAN+rVV10's, unless a key names another method. An atom's number is its place in the cell, and a bonded neighbour is any atom within about 1.3 times the sum of the covalent radii, which at a saddle can be a mere contact. Energies count from the surface before the step, with any arriving gas far away. An imaginary wavenumber is from DFT's curvature along a direction that the optimiser's model gave, so its size is roughly a lower limit. Stiff vibrations are the harmonic ones above 1300 cm⁻¹, of the atoms around the reacting bonds alone. A slab's gap and edges are those of the whole thin slab at its k-points, surface states and underside included, so they aren't the material's own. Those points omit Γ, so they can overstate even the slab's gap, and serve only to compare states. Where a molecule has no bound empty level, its LUMO is a state of its box. The dipole is the whole cell's, and is positive where its positive end is on top. Bader's charges are from VASP's smooth valence density, in basins that critic2 found, and in tests lay up to 0.23 e from those of our DFT code (about 6% of Si's, and 10% of H's). ", "in_order": [{"state": "the surface before the step", "is": "a minimum", "bonded_neighbours_Å": {"In2": "P3 2.56, In11 2.82, In10 2.82", "P3": "In15 2.56, In14 2.56, In2 2.56"}, "bader_charges_e": {"In2": 0.44, "P3": -0.8}, "gap_eV": {"r²SCAN+rVV10": 1.37, "HSE06-D3(BJ)": 1.69}, "band_edges_from_the_vacuum_eV": {"r²SCAN+rVV10": {"highest_filled": -4.67, "lowest_empty": -3.3}, "HSE06-D3(BJ)": {"highest_filled": -4.77, "lowest_empty": -3.08}}, "dipole_e_Å": 0.25}, {"state": "the arriving gas", "is": "a molecule of GeH₄", "lengths_Å": {"Ge125–H126": 1.52}, "stiff_vibrations_per_cm": [2158, 2172, 2174, 2178], "bonded_neighbours_Å": {"Ge125": "H126 1.52, H127 1.52, H128 1.52, H129 1.52", "H126": "Ge125 1.52"}, "bader_charges_e": {"Ge125": 1.25, "H126": -0.31}, "homo_lumo_gap_eV": {"r²SCAN+rVV10": 8.41, "HSE06-D3(BJ)": 8.65}}, {"state": "the adsorbed complex", "is": "a minimum off the path, the lowest that was found with the gas whole, which may lie at another site", "energy_eV": -0.33, "lengths_Å": {"Ge125–H126": 1.52, "H128–In12": 2.52, "H129–In9": 2.6}, "stiff_vibrations_per_cm": [2052, 2079, 2164, 2188], "bonded_neighbours_Å": {"In9": "P29 2.57, P25 2.57, In10 2.88", "In12": "P32 2.57, P28 2.57, In11 2.87", "Ge125": "H126 1.52, H127 1.52, H129 1.53, H128 1.54", "H126": "Ge125 1.52", "H128": "Ge125 1.54", "H129": "Ge125 1.53"}, "bader_charges_e": {"In9": 0.56, "In12": 0.56, "Ge125": 1.25, "H126": -0.29, "H128": -0.34, "H129": -0.33, "sum over the atoms from the gas": 0.0}, "gap_eV": {"r²SCAN+rVV10": 1.36, "HSE06-D3(BJ)": 1.68}, "dipole_e_Å": 0.38}, {"state": "the path's start", "is": "a minimum", "energy_eV": -0.23, "lengths_Å": {"Ge125–In2": 3.5, "H126–P3": 3.58, "Ge125–H126": 1.55}}, {"state": "the saddle", "is": "a saddle", "energy_eV": 0.64, "lengths_Å": {"Ge125–In2": 2.9, "H126–P3": 1.78, "Ge125–H126": 1.87}, "angles_deg": {"H126–Ge125–In2": 47, "Ge125–H126–P3": 179}, "imaginary_wavenumber_per_cm": 877, "stiff_vibrations_per_cm": [2069, 2103, 2119], "bonded_neighbours_Å": {"In2": "H126 2.14, P3 2.70, In11 2.82, In10 2.82, Ge125 2.90", "P3": "H126 1.78, In15 2.57, In14 2.57, In2 2.70", "Ge125": "H128 1.53, H127 1.53, H129 1.54, H126 1.87, In2 2.90", "H126": "P3 1.78, Ge125 1.87, In2 2.14"}, "bader_charges_e": {"In2": 0.44, "P3": -0.76, "Ge125": 0.82, "H126": -0.09, "sum over the atoms from the gas": -0.18}, "gap_eV": {"r²SCAN+rVV10": 1.38, "HSE06-D3(BJ)": 1.71}, "dipole_e_Å": 0.06}, {"state": "the path's end", "is": "a minimum", "energy_eV": -0.89, "lengths_Å": {"Ge125–In2": 2.6, "H126–P3": 1.42, "Ge125–H126": 3.87}, "stiff_vibrations_per_cm": [2081, 2097, 2110, 2391], "bonded_neighbours_Å": {"In2": "Ge125 2.60, P3 2.71, In11 2.84, In10 2.84", "P3": "H126 1.42, In15 2.60, In14 2.60, In2 2.71", "Ge125": "H129 1.53, H128 1.53, H127 1.54, In2 2.60", "H126": "P3 1.42"}, "bader_charges_e": {"In2": 0.39, "P3": -0.17, "Ge125": 0.76, "H126": -0.44, "sum over the atoms from the gas": -0.64}, "gap_eV": {"r²SCAN+rVV10": 1.34, "HSE06-D3(BJ)": 1.68}, "dipole_e_Å": 0.03}]}, "structures": {"about": "Positions in Å of the reacting groups and the atoms that hold them, with the vacuum along +z. The slab is periodic in its plane, so two bonded atoms may be printed a cell apart. The minima and saddles are r²SCAN+rVV10's.", "the path's start": "In2 8.39 7.44 15.52; P3 8.40 9.99 15.84; In10 6.05 6.27 14.45; In11 10.73 6.31 14.43; In14 6.49 10.34 14.17; In15 10.31 10.32 14.16; Ge125 8.45 5.64 18.53; H126 8.44 7.04 17.87; H127 9.72 5.52 19.34; H128 7.22 5.57 19.43; H129 8.39 4.59 17.43", "the saddle": "In2 8.40 7.23 15.70; P3 8.39 9.93 15.73; In10 6.06 6.28 14.44; In11 10.74 6.32 14.42; In14 6.40 10.34 14.16; In15 10.38 10.32 14.16; Ge125 8.39 7.64 18.58; H126 8.40 8.82 17.13; H127 9.55 8.31 19.34; H128 7.08 8.04 19.26; H129 8.55 6.13 18.81", "the path's end": "In2 8.40 7.08 16.12; P3 8.39 9.73 15.51; In10 6.23 6.28 14.48; In11 10.57 6.30 14.47; In14 6.28 10.34 14.12; In15 10.50 10.32 14.11; Ge125 8.41 7.21 18.72; H126 8.41 10.51 16.70; H127 9.56 8.08 19.23; H128 7.13 7.86 19.26; H129 8.54 5.85 19.42"}, "run_times": ["relaxations with the learned potential PET-MAD and D3(BJ) (124 atoms): 44 s on 8 vCPUs (AMD EPYC).", "search for the step's paths with the learned potential PET-MAD and D3(BJ) (129 atoms): 896 s on 16 vCPUs (Intel Xeon).", "r²SCAN+rVV10 relaxation in VASP, with the learned potential PET-MAD choosing the steps, 4 runs (124 to 129 atoms): 2,148 to 3,310 s each on 32 vCPUs (AMD EPYC).", "r²SCAN+rVV10 single point in VASP, after a rough start in RPBE, 7 runs (124 to 129 atoms): 1,009 to 3,181 s each on 32 vCPUs (AMD EPYC).", "r²SCAN+rVV10 relaxation of a molecule in VASP, with the learned potential PET-MAD choosing the steps (5 atoms): 126 s on 8 vCPUs (Intel Xeon).", "r²SCAN+rVV10 single point of a molecule in VASP, after a rough start in RPBE (5 atoms): 117 s on 8 vCPUs (AMD EPYC).", "r²SCAN+rVV10 search for saddles and their ends in VASP, with the learned potential PET-MAD choosing the steps (129 atoms): 18,614 s on 32 vCPUs (Intel Xeon).", "rev-vdW-DF2 single point of a molecule in VASP, after a rough start in RPBE (5 atoms): 62 s on 8 vCPUs (AMD EPYC).", "RPBE single point of a molecule in VASP, after a rough start in RPBE (5 atoms): 32 s on 8 vCPUs (AMD EPYC).", "HSE06-D3(BJ) single point of a molecule in VASP, after a rough start in RPBE (5 atoms): 39 s on 8 vCPUs (AMD EPYC).", "rev-vdW-DF2 single point in VASP, after a rough start in RPBE, 4 runs (124 to 129 atoms): 772 to 955 s each on 32 vCPUs (AMD EPYC, Intel Xeon).", "RPBE single point in VASP, after a rough start in RPBE, 4 runs (124 to 129 atoms): 410 to 649 s each on 32 vCPUs (AMD EPYC, Intel Xeon).", "HSE06-D3(BJ) single point in VASP, after a rough start in RPBE, 4 runs (124 to 129 atoms): 3,894 to 12,431 s each on 32 vCPUs (AMD EPYC, Intel Xeon).", "r²SCAN+rVV10 force constants by finite differences in VASP, 4 runs (124 to 129 atoms): 19,907 to 45,932 s each on 32 vCPUs (AMD EPYC, Intel Xeon).", "r²SCAN+rVV10 force constants by finite differences in VASP (5 atoms): 943 s on 8 vCPUs (AMD EPYC)."]}